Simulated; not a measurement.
{"material": "amorphous SiO₂/largely crystalline HfO₂ with an oxide layer of Ti, at 10.9×10¹⁴ cations/cm²", "family": "thinner and thicker dipole layers between amorphous silica and largely crystalline hafnia", "design": {"dopant": "Ti", "codopant": null, "share": 50, "cations": 12}, "added_cations_1e14_per_cm2": {"Ti": 10.88}, "method": "Learned potentials made this structure. NEP89 quenched the two films, and PET-MAD relaxed them, and then, with every mass set to 25 u, melted the middle of the stack at 5000 K, held it at 3200 K for 4.5 ps, cooled it to 1400 K in 9 ps and then to 100 K, and relaxed it. r²SCAN at 500 eV (PAW, Γ point, dipole correction) then relaxed it for up to 12 steps, towards 0.12 eV/Å. Atoms tagged 0 stayed where the potentials put them, and those tagged 2 moved as one body. The undoped stacks' and crystalline oxides' values were calculated beforehand in the DFT code, with the same PAW files. A threshold shift is the vacuum step of a blank, which is the same stack with a layer of HfO₂, less this stack's. The blank's layer has as many cations as this one. What HSE06 adds to the blank is taken from a blank with eight. No cell was tested for whether bonds still join the silica to the hafnia.", "check_against_measurements": "At this dose the method failed its check. With La, Al and Y, mean shifts from the blank were 0.37 V off, where predicting no shift gives 0.29, though the three came out in the measured order. From the stack with no layer, which wasn't the check's zero, they were 0.20 V off. The measured values were interpolated or scaled from other doses, and the other elements and quantities are unchecked at this one. Measured with Ti alone, in other stacks: about +0.25 V for 1 nm of its oxide (Maeng et al., Applied Physics Letters 96, 082905, 2010).", "limits": "There is no silicon channel, gate metal or fixed charge, and the layer was put at the interface by hand. The potentials have no explicit long-range electrostatics. PET-MAD's energies favour large dipoles more than r²SCAN's do, so it probably exaggerates differences between layers. The slab's free faces can set its gap. The melt's height is fixed by an assumed volume for each oxide, which the added thickness mostly repeats.", "note": "This is one small glass. Its step scatters from glass to glass by 0.6 to 1.2 V, depending on the layer, so only the mean of many is a prediction. A state's shares are as the DFT code divides it among the atoms, and another division would give other shares.", "zero_of_the_shifts": "The blank only adds HfO₂ to HfO₂, which should shift nothing, yet its vacuum step lies 0.41 ± 0.05 V from that of the stack with no layer, for an unknown cause. So the zero of these shifts is unsure by about that much, and those from the blank were mostly more negative than the measured ones. This layer's mean shift is negative from the blank and positive from the stack with no layer, so the calculation doesn't show which way it moves a threshold.", "threshold_shift_of_all_cells_V": {"mean": -0.198, "standard_error": 0.073, "cells": 126, "mean_from_the_stack_with_no_layer": 0.211}, "r2SCAN": {"vacuum_step_hafnia_less_silica_eV": -2.256, "slab_gap_eV": 3.213, "highest_filled_state_shares": {"O": 0.94, "Si": 0.0, "Hf": 0.02, "Ti": 0.04}, "lowest_empty_state_shares": {"O": 0.21, "Si": 0.0, "Hf": 0.06, "Ti": 0.73}, "threshold_shift_V": 0.706, "largest_force_left_eV_per_angstrom": 0.093, "dopants": {"Ti": {"effective_coordination_number": 4.13, "oxygen_bond_angstrom": 1.849, "share_of_its_oxygens_on_Si": 0.26, "share_of_its_oxygens_on_Hf": 0.47}}, "Si_O_Si_bridges": 43, "oxygens_on_one_Si": 10, "O_O_bonds": 0}, "structure_from_the_learned_potentials": {"cell_angstrom": [10.5, 10.5, 30.0], "elements": "O Si Si O O O Si O O O O Si O Si Si O Si Si O O O Si Si O O O O O O O O O Si O O O Si Si O O O Si O O O O Si O Si O Si O O O O Si O O Si Si O O Si Si O O Si O Si O O O Hf O O Hf O O Hf O O O Hf Hf Hf O O Hf O O Hf O O Hf O O O Hf O O O O O O Hf Hf O O O O O O O O O O O Hf Hf O O O O O O Hf Hf O O Hf O O Hf Hf Hf O O O O Hf O Hf Hf Hf Ti Ti O Ti Ti Ti Ti O Ti Ti Ti O O O O Ti O O O O O O O O O O Ti O Ti O O O O O O O", "tags": "110111100111101011111011101101111001010000000011000001100111110010010000122122112221122122111222111111122111211212221221112122122211222221111221111111111111111111111111111111111111", "positions_angstrom": [[1.602, 2.787, 9.712], [1.788, 8.138, 9.328], [0.545, 3.571, 8.766], [8.948, 3.9, 14.684], [10.031, 4.247, 9.881], [8.89, 6.381, 19.236], [4.519, 1.334, 11.636], [4.433, 6.752, 5.18], [5.133, 9.379, 5.676], [9.14, 1.855, 10.116], [4.86, 5.478, 9.427], [9.547, 7.429, 10.787], [8.596, 3.531, 12.006], [8.955, 9.348, 6.816], [6.864, 8.545, 12.049], [5.259, 4.156, 5.236], [2.118, 3.22, 11.221], [6.562, 0.726, 13.76], [0.042, 8.833, 13.46], [3.584, 2.602, 11.409], [8.911, 6.608, 9.559], [8.358, 6.497, 8.07], [3.935, 8.96, 11.221], [10.023, 6.476, 12.007], [0.536, 1.11, 14.386], [4.256, 7.725, 7.617], [0.427, 8.144, 10.23], [3.755, 10.426, 11.89], [6.817, 6.023, 7.993], [5.358, 1.304, 10.244], [7.751, 1.814, 13.851], [8.317, 8.342, 11.339], [6.276, 0.749, 9.085], [9.848, 2.943, 7.792], [9.446, 10.3, 8.03], [5.55, 8.698, 11.041], [4.066, 5.213, 5.614], [1.489, 2.36, 14.036], [5.896, 3.523, 7.646], [5.955, 1.586, 5.72], [10.474, 4.151, 5.503], [6.244, 3.152, 6.1], [1.408, 8.662, 7.853], [2.59, 8.597, 5.612], [10.284, 9.016, 5.891], [8.441, 7.936, 7.39], [8.693, 3.455, 10.405], [7.422, 1.647, 8.277], [6.064, 0.06, 6.334], [7.864, 3.404, 5.913], [1.165, 8.214, 6.32], [2.559, 4.74, 5.166], [1.379, 4.453, 7.669], [7.456, 10.297, 9.729], [3.324, 7.707, 12.027], [1.242, 4.994, 6.118], [0.971, 6.608, 6.149], [2.482, 6.65, 9.184], [7.959, 3.391, 13.49], [8.601, 0.78, 9.026], [6.953, 9.884, 12.956], [7.291, 4.077, 9.746], [9.262, 3.897, 6.578], [3.867, 6.323, 8.406], [2.991, 9.07, 9.893], [5.434, 0.229, 7.834], [4.122, 8.143, 6.019], [1.257, 2.606, 12.449], [6.134, 4.733, 8.707], [9.126, 5.378, 7.22], [7.634, 10.082, 6.177], [3.843, 5.244, 7.213], [3.888, 2.129, 19.174], [5.489, 7.702, 23.017], [5.488, 10.425, 22.824], [0.28, 2.238, 19.268], [8.988, 7.702, 23.016], [7.24, 5.216, 24.779], [8.843, 10.181, 17.382], [7.132, 6.361, 21.089], [8.991, 10.425, 22.824], [0.238, 2.775, 24.829], [8.988, 3.923, 24.406], [8.799, 5.048, 20.74], [7.363, 2.322, 19.411], [3.738, 5.216, 24.779], [8.987, 2.451, 23.016], [3.55, 7.66, 19.43], [3.738, 8.024, 24.831], [7.238, 2.774, 24.834], [9.037, 10.168, 20.768], [0.226, 1.045, 21.179], [10.27, 5.242, 16.848], [8.99, 9.172, 24.407], [0.239, 8.024, 24.83], [0.239, 10.467, 24.781], [1.775, 6.493, 14.012], [0.163, 7.467, 19.551], [0.446, 2.798, 17.461], [9.044, 8.874, 19.039], [7.346, 1.114, 21.112], [5.604, 0.827, 19.211], [0.191, 8.967, 21.005], [0.238, 5.217, 24.779], [1.989, 3.922, 24.405], [7.222, 7.716, 19.301], [3.881, 6.32, 21.085], [5.606, 3.392, 18.873], [7.238, 10.465, 24.781], [1.877, 8.897, 19.244], [3.813, 1.093, 21.111], [8.99, 5.176, 22.821], [3.656, 3.859, 20.422], [1.989, 10.425, 22.824], [5.489, 5.176, 22.823], [5.489, 2.451, 23.018], [7.287, 9.046, 20.862], [5.489, 3.923, 24.406], [7.238, 6.587, 23.305], [7.074, 3.807, 20.89], [5.984, 0.322, 15.244], [0.138, 6.13, 21.187], [1.989, 2.45, 23.016], [7.401, 1.23, 17.38], [3.739, 2.775, 24.832], [3.738, 1.336, 23.307], [5.454, 4.932, 20.535], [7.239, 8.024, 24.833], [1.988, 5.176, 22.822], [1.989, 9.172, 24.406], [1.078, 3.717, 20.366], [5.359, 8.53, 19.378], [0.238, 6.586, 23.304], [5.49, 9.172, 24.407], [0.237, 1.336, 23.306], [1.988, 7.702, 23.014], [3.738, 10.466, 24.782], [9.126, 0.923, 19.12], [9.238, 6.643, 14.852], [1.95, 10.282, 20.774], [4.25, 1.001, 17.207], [7.238, 1.336, 23.307], [3.738, 6.587, 23.305], [5.436, 10.066, 20.775], [2.134, 5.026, 20.796], [6.153, 4.704, 17.251], [1.945, 6.266, 19.411], [2.896, 6.028, 12.564], [0.2, 9.945, 14.915], [1.558, 8.989, 17.304], [2.95, 7.101, 15.689], [6.706, 4.401, 13.557], [3.891, 2.458, 16.1], [1.236, 4.232, 16.604], [5.974, 0.163, 17.06], [7.768, 4.12, 17.469], [1.775, 8.806, 15.466], [0.386, 10.405, 17.052], [2.992, 3.172, 17.511], [8.73, 5.191, 15.902], [3.613, 9.059, 20.982], [3.313, 8.02, 17.394], [6.804, 5.832, 15.883], [5.794, 6.021, 18.788], [3.012, 2.03, 14.55], [2.173, 4.827, 11.393], [8.986, 9.848, 15.458], [5.448, 1.556, 12.919], [4.556, 7.029, 15.026], [5.288, 3.565, 16.052], [5.863, 5.961, 14.055], [6.999, 9.141, 17.534], [10.486, 7.064, 13.659], [2.063, 1.138, 19.248], [4.322, 5.275, 13.198], [9.119, 3.379, 19.691], [2.587, 5.559, 16.485], [1.174, 3.713, 14.878], [0.388, 7.719, 17.542], [6.566, 7.242, 12.991]]}, "structure_after_r2SCAN": {"cell_angstrom": [10.5, 10.5, 30.0], "elements": "O Si Si O O O Si O O O O Si O Si Si O Si Si O O O Si Si O O O O O O O O O Si O O O Si Si O O O Si O O O O Si O Si O Si O O O O Si O O Si Si O O Si Si O O Si O Si O O O Hf O O Hf O O Hf O O O Hf Hf Hf O O Hf O O Hf O O Hf O O O Hf O O O O O O Hf Hf O O O O O O O O O O O Hf Hf O O O O O O Hf Hf O O Hf O O Hf Hf Hf O O O O Hf O Hf Hf Hf Ti Ti O Ti Ti Ti Ti O Ti Ti Ti O O O O Ti O O O O O O O O O O Ti O Ti O O O O O O O", "tags": "110111100111101011111011101101111001010000000011000001100111110010010000122122112221122122111222111111122111211212221221112122122211222221111221111111111111111111111111111111111111", "positions_angstrom": [[1.612, 2.799, 9.707], [1.799, 8.154, 9.323], [0.545, 3.571, 8.766], [9.005, 3.942, 14.658], [10.04, 4.257, 9.876], [8.861, 6.485, 19.138], [4.542, 1.409, 11.586], [4.433, 6.752, 5.18], [5.133, 9.379, 5.676], [9.146, 1.864, 10.107], [4.86, 5.48, 9.429], [9.559, 7.451, 10.767], [8.618, 3.552, 11.991], [8.955, 9.348, 6.816], [6.883, 8.604, 11.995], [5.259, 4.156, 5.236], [2.126, 3.269, 11.196], [6.582, 0.785, 13.697], [0.033, 8.86, 13.397], [3.597, 2.674, 11.404], [8.927, 6.613, 9.554], [8.358, 6.497, 8.07], [3.954, 9.02, 11.191], [10.01, 6.487, 11.997], [0.509, 1.171, 14.341], [4.256, 7.725, 7.617], [0.447, 8.159, 10.239], [3.792, 10.494, 11.847], [6.817, 6.023, 7.993], [5.363, 1.389, 10.192], [7.771, 1.863, 13.851], [8.338, 8.382, 11.306], [6.285, 0.78, 9.059], [9.848, 2.943, 7.792], [9.446, 10.3, 8.03], [5.565, 8.745, 10.999], [4.066, 5.213, 5.614], [1.497, 2.393, 13.986], [5.896, 3.523, 7.646], [5.955, 1.586, 5.72], [10.474, 4.151, 5.503], [6.244, 3.152, 6.1], [1.408, 8.662, 7.853], [2.59, 8.597, 5.612], [10.284, 9.016, 5.891], [8.441, 7.936, 7.39], [8.7, 3.463, 10.388], [7.44, 1.656, 8.251], [6.064, 0.06, 6.334], [7.864, 3.404, 5.913], [1.165, 8.214, 6.32], [2.559, 4.74, 5.166], [1.379, 4.453, 7.669], [7.449, 10.334, 9.734], [3.356, 7.789, 12.041], [1.242, 4.994, 6.118], [0.971, 6.608, 6.149], [2.493, 6.665, 9.2], [8.0, 3.431, 13.473], [8.608, 0.791, 9.016], [6.979, 9.943, 12.903], [7.296, 4.081, 9.745], [9.262, 3.897, 6.578], [3.867, 6.323, 8.406], [2.996, 9.102, 9.879], [5.434, 0.229, 7.834], [4.122, 8.143, 6.019], [1.25, 2.657, 12.411], [6.134, 4.733, 8.707], [9.126, 5.378, 7.22], [7.634, 10.082, 6.177], [3.843, 5.244, 7.213], [3.864, 2.232, 19.089], [5.466, 7.802, 22.926], [5.465, 10.525, 22.732], [0.25, 2.333, 19.204], [8.966, 7.801, 22.924], [7.218, 5.315, 24.687], [8.818, 10.282, 17.294], [7.107, 6.468, 21.005], [8.968, 10.524, 22.733], [0.215, 2.874, 24.737], [8.966, 4.022, 24.314], [8.774, 5.16, 20.646], [7.337, 2.447, 19.32], [3.715, 5.316, 24.687], [8.964, 2.55, 22.924], [3.529, 7.766, 19.348], [3.715, 8.124, 24.739], [7.215, 2.874, 24.742], [9.012, 10.276, 20.675], [0.198, 1.147, 21.09], [10.256, 5.264, 16.853], [8.967, 9.271, 24.316], [0.216, 8.123, 24.738], [0.217, 10.566, 24.689], [1.805, 6.523, 13.964], [0.139, 7.569, 19.454], [0.44, 2.822, 17.382], [9.033, 8.976, 18.948], [7.327, 1.219, 21.029], [5.588, 0.936, 19.133], [0.167, 9.071, 20.914], [0.215, 5.316, 24.687], [1.966, 4.021, 24.314], [7.2, 7.83, 19.202], [3.859, 6.427, 21.003], [5.567, 3.496, 18.809], [7.216, 10.564, 24.689], [1.853, 8.996, 19.15], [3.794, 1.194, 21.029], [8.968, 5.275, 22.73], [3.627, 3.969, 20.337], [1.967, 10.524, 22.732], [5.466, 5.276, 22.731], [5.466, 2.55, 22.926], [7.269, 9.151, 20.765], [5.466, 4.022, 24.314], [7.215, 6.686, 23.213], [7.053, 3.92, 20.797], [5.961, 0.376, 15.161], [0.115, 6.241, 21.092], [1.966, 2.55, 22.924], [7.372, 1.323, 17.269], [3.716, 2.874, 24.74], [3.716, 1.435, 23.215], [5.428, 5.038, 20.448], [7.216, 8.123, 24.741], [1.965, 5.275, 22.731], [1.966, 9.271, 24.315], [1.058, 3.825, 20.266], [5.334, 8.636, 19.297], [0.215, 6.686, 23.213], [5.467, 9.272, 24.316], [0.214, 1.435, 23.214], [1.965, 7.802, 22.922], [3.716, 10.565, 24.69], [9.091, 1.033, 19.027], [9.278, 6.696, 14.851], [1.93, 10.378, 20.68], [4.235, 1.109, 17.135], [7.215, 1.436, 23.215], [3.715, 6.686, 23.213], [5.416, 10.171, 20.685], [2.114, 5.134, 20.708], [6.137, 4.8, 17.172], [1.927, 6.367, 19.323], [2.93, 6.082, 12.514], [0.175, 9.992, 14.834], [1.54, 9.067, 17.206], [2.946, 7.15, 15.631], [6.763, 4.461, 13.555], [3.862, 2.541, 16.01], [1.234, 4.275, 16.575], [5.949, 0.262, 16.974], [7.731, 4.164, 17.43], [1.763, 8.862, 15.373], [0.363, 10.472, 16.977], [2.972, 3.255, 17.432], [8.743, 5.237, 15.864], [3.588, 9.162, 20.898], [3.305, 8.113, 17.313], [6.833, 5.905, 15.836], [5.786, 6.12, 18.705], [3.018, 2.011, 14.458], [2.174, 4.878, 11.369], [8.961, 9.908, 15.379], [5.495, 1.634, 12.852], [4.568, 7.037, 15.004], [5.258, 3.66, 15.978], [5.881, 6.013, 13.992], [6.985, 9.244, 17.456], [10.51, 7.092, 13.623], [2.042, 1.244, 19.172], [4.366, 5.309, 13.122], [9.103, 3.486, 19.622], [2.562, 5.636, 16.456], [1.241, 3.75, 14.847], [0.381, 7.788, 17.441], [6.584, 7.309, 12.955]]}, "run_times": ["melt and quench of 2 cells with the learned potential PET-MAD, 64 runs (180 atoms): 2,387 to 5,662 s each on 4 vCPUs (AMD EPYC, Intel Xeon).", "r²SCAN relaxation, 128 runs (180 atoms): 97 to 650 s each on 16 vCPUs (AMD EPYC, Intel Xeon).", "HSE06 single point, 4 runs (180 atoms): 464 to 600 s each on 16 vCPUs (AMD EPYC)."]}